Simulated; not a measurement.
{"formula": "Tl2Cu2SnS4", "space_group": "Ibam", "property": "the gap in a hybrid made for molecules, with unscreened exchange at long range", "method": {"name": "a long-range corrected hybrid, starting from the crystal as relaxed in r²SCAN", "program": "dft", "settings": {"hybrid": "CAM-B3LYP"}, "run_in": "CAM-B3LYP", "as_run": ["The DFT code calculated the crystal as relaxed in r²SCAN, with no atom moved, in CAM-B3LYP, which has 19% exact exchange at short range and 65% at long range, with parameters fitted to molecules."], "in_general": "CAM-B3LYP (Yanai et al., 2004) and LC-ωPBE (Vydrov and Scuseria, 2006) lack a crystal's screening. Spin–orbit coupling and zero-point motion are left out. Allowing for those, in our tests CAM-B3LYP's gaps were 1 to 3 eV too wide in semiconductors and main-group oxides, and LC-ωPBE's 4 to 5, reaching 5 and 7 with partly filled d shells. CAM-B3LYP was within about 1 eV in alkali halides and alkaline-earth fluorides. The DFT code gives the levels and the moments. Our own scripts find the band edges, taking levels between the k-mesh's points from a like hybrid of shorter range.", "caveats": ["Spin–orbit coupling, which is left out, may narrow this gap. In our tests on 202 insulators with thallium, pooled over methods from PBE and r²SCAN to hybrids and G₀W₀, it took 0.15 eV off the gap in the median, and up to 1.0."]}, "notes": ["The DFT code calculated the crystal as relaxed in r²SCAN, with no atom moved, in CAM-B3LYP, which has 19% exact exchange at short range and 65% at long range, with parameters fitted to molecules."], "structure": {"cell": {"a": 5.29, "b": 11.503, "c": 13.614}, "sites": [["Tl", "8j", 0.2364, 0.3789, 0], ["Cu", "8g", 0, 0.2748, 0.25], ["Sn", "4a", 0, 0, 0.25], ["S", "16k", 0.2328, 0.1308, 0.1448]], "relaxed_in": "r²SCAN", "starting_structure": "a measured one from the Crystallography Open Database"}, "values": {"band_gap_by_CAM-B3LYP_in_eV": 3.57}, "notes_on_the_results": {"notes": ["Band gap (CAM-B3LYP): 3.57 eV, indirect, from a point near k = (0.35, 0, 0) to Γ. The least direct gap is 4.11 eV, at a point near k = (0.28, 0, 0). Spin–orbit coupling, which is left out, may narrow this gap. In our tests on 202 insulators with thallium, pooled over methods from PBE and r²SCAN to hybrids and G₀W₀, it took 0.15 eV off the gap in the median, and up to 1.0. r²SCAN's own gap is 0.43 eV, and its least direct gap is 0.82 eV. Here k is in the reciprocal axes of the conventional cell."]}, "run_times": {"this_calculation": ["CAM-B3LYP single point (18 atoms, 45 k-points): 2.4 min on 16 vCPUs (AMD EPYC).", "The DFT code, double-range-separated hybrid single point with band energies (18 atoms, 45 k-points, bands at 10 k-points): 4.5 min on 16 vCPUs (AMD EPYC).", "Together these used 1.9 vCPU-hours."]}}